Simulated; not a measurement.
{"material": "AlN with Lu on 8.33% of the cation sites, as a (0001) film at +1% biaxial strain", "wanted": "its permittivity, stiffness and piezoelectric constants", "series": ["AlN with 4 X on cation sites, in a cell of 48 formula units, as a film at +1% strain: the element X changes", "AlN with 4 Lu on cation sites, in a cell of 48 formula units, as a film: the strain changes", "AlN with n Lu on cation sites, in a cell of 48 formula units, as a film at +1% strain: the number n changes"], "method": "Plane-wave PAW DFT in our DFT code, at 0 K, in a neutral periodic cell of 48 formula units, Al44Lu4N48, with a smooth cutoff centred at 570 eV (510 in HSE06). Structures were searched with the learned potential PET-MAD, and relaxed on the forces of r²SCAN+rVV10. The cations are in one fixed quasi-random arrangement. The film is a bulk cell with no surfaces, whose plane is held at this strain from the same composition's stress-free wurtzite phase (positive is tensile). Its height is free. Values in r²SCAN, PBEsol and LDA are each relaxed again in that functional, on its own lattice. Gaps are between the last filled and the first empty level on four k-points that include Γ, after a search for lower electronic states, and HSE06's are on the r²SCAN+rVV10 structures. Optical permittivities and Born charges are by perturbation theory, on k-points that our DFT code refines. The ions' harmonic response, the stiffness and the Berry phases are by finite differences on the k-point (¼, ¼, ¼).", "definitions": "Permittivities are relative and at fixed strain, stiffnesses are at fixed field, and piezoelectric constants are the proper ones. All are those of one domain, with no part from moving walls, hopping defects or a change of phase. Axis 3 is c, from a cation to the anion that it bonds along c, and the tensors are averaged about it. d33f = e33/C33 and e31f = e31 − e33·C13/C33 are a clamped film's, kt² = e33²/(e33² + ε₀·ε33·C33), and the sound speed is the longitudinal one at open circuit. Stiffnesses are the slopes of the stress in the strained state, and C13 is that of σ3. The effective polar frequency is that at which one vibration with all the Born charges' strength would give the ions' part of the permittivity. The shifts are means along axis 3, for a field or a strain along it, and linearity is tested only there. Coordinations are Hoppe's effective ones.", "known_errors": ["Mean errors of r²SCAN+rVV10 against measurements at room temperature, with marks that were set beforehand: undoped wurtzites' stiffness, 5% on 15 values (mark 10%); undoped wurtzites' piezoelectric constants, 17% on 6 values (mark 20%); undoped wurtzites' static permittivity, 8% on 5 values (mark 15%); AlScN's stiffness, 5% on 14 values (mark 10%) and 8% on 6 changes with doping (mark 50%); AlScN's piezoelectric constants e, 10% on 11 values (mark 20%) and 22% on 2 changes with doping (mark 50%); AlScN's piezoelectric constants d, 13% on 7 values (mark 30%); d33 in wurtzite alloys other than AlScN, 57% on 4 values (mark 30%), which misses; their gain in d33, 37% on 6 changes with doping (mark 50%); AlN alloys' coupling, 36% on 7 values (mark 30%) and 65% on 2 changes with doping (mark 50%), which misses; AlN alloys' sound speed, 6% on 5 values (mark 7%) and 20% on 3 changes with doping (mark 50%); AlN alloys' static permittivity, 19% on 8 values (mark 20%); wurtzites' optical permittivity, 12% on 11 values (mark 10%) and 37% on 5 changes with doping (mark 50%), which misses.", "For AlN and its alloys alone, the sizes were off by these amounts: static permittivity −35 to +15% (9 values); constants e −13 to +24% (14 values); constants d −22 to +28% (9 values); coupling −4 to +94% (7 values); stiffness −16 to +14% (19 values); optical permittivity −6 to −3% (3 values).", "Most alloys' measured values are films' or resonators', and laboratories differ by up to about half, so that error may not all be the method's. Strained films, GaN's piezoelectric constants and hosts other than AlN, GaN and ZnO weren't checked against measurements.", "Against denser k-meshes, in three alloys, the semilocal permittivities, stiffnesses and e33 moved by 0.2% at most, and the shears' e by under 2%.", "In 8 polar cells VASP, along our DFT code's patterns of shifts, differed on average by 12.6% in the ions' part of ε33, 1.2% in e33 and 0.3% in C33.", "In 12 nitride alloys, the standard deviation between two or three quasi-random arrangements was 0 to 8% in e33, 1 to 12% in d33f and 0 to 5% in ε33."], "phases": {"wurtzite": {"static_permittivity_33": {"r²SCAN+rVV10": 10.21, "r²SCAN": 10.23, "PBEsol": 10.94, "LDA": 10.66}, "static_permittivity_11": {"r²SCAN+rVV10": 8.35, "r²SCAN": 8.38, "PBEsol": 8.86, "LDA": 8.65}, "optical_permittivity_33": {"r²SCAN+rVV10": 4.62, "r²SCAN": 4.6, "PBEsol": 5.04, "LDA": 4.94}, "optical_permittivity_11": {"r²SCAN+rVV10": 4.44, "r²SCAN": 4.42, "PBEsol": 4.82, "LDA": 4.73}, "e33_C_per_m2": {"r²SCAN+rVV10": 1.92, "r²SCAN": 1.87, "PBEsol": 2.02, "LDA": 2.09}, "e31_C_per_m2": {"r²SCAN+rVV10": -0.6, "r²SCAN": -0.58, "PBEsol": -0.64, "LDA": -0.67}, "e15_C_per_m2": {"r²SCAN+rVV10": -0.24, "r²SCAN": -0.22, "PBEsol": -0.26, "LDA": -0.28}, "d33f_pm_per_V": {"r²SCAN+rVV10": 6.3, "r²SCAN": 6.12, "PBEsol": 7.27, "LDA": 7.22}, "e31f_C_per_m2": {"r²SCAN+rVV10": -1.33, "r²SCAN": -1.26, "PBEsol": -1.47, "LDA": -1.54}, "thickness_coupling_kt2_percent": {"r²SCAN+rVV10": 11.8, "r²SCAN": 11.2, "PBEsol": 13.2, "LDA": 13.8}, "C33_GPa": {"r²SCAN+rVV10": 305, "r²SCAN": 306, "PBEsol": 278, "LDA": 290}, "C11_GPa": {"r²SCAN+rVV10": 353, "r²SCAN": 351, "PBEsol": 329, "LDA": 345}, "C12_GPa": {"r²SCAN+rVV10": 130, "r²SCAN": 127, "PBEsol": 126, "LDA": 134}, "C13_GPa": {"r²SCAN+rVV10": 115, "r²SCAN": 112, "PBEsol": 114, "LDA": 120}, "C44_GPa": {"r²SCAN+rVV10": 117, "r²SCAN": 117, "PBEsol": 107, "LDA": 112}, "sound_speed_along_c_km_per_s": {"r²SCAN+rVV10": 9.25, "r²SCAN": 9.24, "PBEsol": 8.92, "LDA": 9.04}, "gap_eV": {"r²SCAN+rVV10": 4.31, "r²SCAN": 4.33, "PBEsol": 3.62, "LDA": 3.88, "HSE06": 5.07}, "lattice_constants_A": {"r²SCAN+rVV10": [3.188, 4.973], "r²SCAN": [3.192, 4.982], "PBEsol": [3.196, 4.976], "LDA": [3.171, 4.935]}, "what_explains_them_in_r²SCAN+rVV10": {"c_over_a": 1.56, "mean_u": 0.3875, "least_and_most_buckling_of_a_column_A": [0.42, 0.61], "volume_per_cation_site_A3": 21.88, "density_g_per_cm3": 4.046, "by_element": {"Al": {"coordination": 4.0, "bond_A": 1.906, "bader_charge_e": 2.5, "born_charge_11_33_e": [2.56, 2.72], "shift_against_N_pm_per_MV_per_cm": 0.23, "shift_against_N_pm_per_percent_of_strain": 1.0}, "Lu": {"coordination": 4.0, "bond_A": 2.149, "bader_charge_e": 1.94, "born_charge_11_33_e": [2.81, 3.15], "shift_against_N_pm_per_MV_per_cm": 0.37, "shift_against_N_pm_per_percent_of_strain": 2.61}, "N": {"coordination": 3.9, "bond_A": 1.914, "bader_charge_e": -2.45, "born_charge_11_33_e": [-2.58, -2.76]}}, "mean_stress_in_the_plane_GPa": 4.1, "effective_polar_frequency_11_33_per_cm": [636, 567], "ions'_part_of_the_permittivity_33": {"linear": 5.6, "between fields of ±1 MV/cm": 5.59}, "with_the_ions_clamped": {"e33_C_per_m2": -0.4, "C33_GPa": 425}, "ions'_part_of_e33_C_per_m2": {"linear": 2.32, "between strains of ±0.5%": 2.32}}}}, "changes": {"from": "AlN with Lu on 8.33% of the cation sites, as a (0001) film at 0% biaxial strain", "the wurtzite phase's static permittivity along c": {"r²SCAN+rVV10": 0.28, "r²SCAN": 0.28, "PBEsol": 0.34, "LDA": 0.33, "methods_agree_on_the_sign": "yes"}, "the wurtzite phase's e33, in C/m²": {"r²SCAN+rVV10": 0.21, "r²SCAN": 0.22, "PBEsol": 0.24, "LDA": 0.24, "methods_agree_on_the_sign": "yes"}, "the wurtzite phase's d33 with its plane clamped, in pm/V": {"r²SCAN+rVV10": 1.13, "r²SCAN": 1.11, "PBEsol": 1.39, "LDA": 1.38, "methods_agree_on_the_sign": "yes"}, "the wurtzite phase's thickness coupling kt², in %": {"r²SCAN+rVV10": 2.7, "r²SCAN": 2.6, "PBEsol": 3.2, "LDA": 3.2, "methods_agree_on_the_sign": "yes"}, "the wurtzite phase's C33, in GPa": {"r²SCAN+rVV10": -25, "r²SCAN": -24, "PBEsol": -25, "LDA": -27, "methods_agree_on_the_sign": "yes"}}, "r²SCAN+rVV10_structure_of_the_wurtzite_phase": {"cell_A": [[9.564, 0.0, 0.0], [0.0, 11.043, 0.0], [0.0, 0.0, 9.946]], "fractional_positions": {"Al": "0.9990 0.0022 0.0003; 0.1651 0.2503 0.9992; 0.0011 0.1665 0.2510; 0.1574 0.4144 0.2468; 0.9941 0.9994 0.5013; 0.1603 0.2519 0.5008; 0.9997 0.1671 0.7499; 0.1623 0.4185 0.7541; 0.9984 0.5008 0.0000; 0.1644 0.7495 0.0004; 0.0029 0.6674 0.2509; 0.1588 0.9155 0.2459; 0.9935 0.4981 0.5017; 0.1592 0.7537 0.5012; 0.0006 0.6658 0.7500; 0.1630 0.9166 0.7561; 0.3322 0.0002 0.0032; 0.5006 0.2468 0.0050; 0.3300 0.1722 0.2473; 0.5069 0.4079 0.2500; 0.5062 0.2444 0.4965; 0.3312 0.1614 0.7543; 0.3316 0.5013 0.0089; 0.4955 0.7529 0.9952; 0.3289 0.6784 0.2483; 0.5025 0.9195 0.2461; 0.5056 0.7535 0.5062; 0.3275 0.6709 0.7527; 0.5008 0.9175 0.7550; 0.6687 0.0003 0.9998; 0.8343 0.2488 0.0004; 0.6700 0.1635 0.2500; 0.8363 0.4105 0.2510; 0.6740 0.9973 0.5005; 0.8335 0.2485 0.5000; 0.6687 0.1600 0.7499; 0.8387 0.4157 0.7517; 0.6694 0.4949 0.0014; 0.8398 0.7536 0.9975; 0.8385 0.9205 0.2503; 0.6780 0.4994 0.5038; 0.8353 0.7507 0.5051; 0.6719 0.6698 0.7529; 0.8357 0.9174 0.7513", "Lu": "0.3322 0.9994 0.4898; 0.4994 0.4133 0.7451; 0.3293 0.5034 0.4795; 0.6669 0.6682 0.2418", "N": "0.9998 0.0047 0.1902; 0.1638 0.2508 0.1891; 0.9985 0.1638 0.4440; 0.1411 0.4083 0.4345; 0.0001 0.0015 0.6940; 0.1672 0.2508 0.6950; 0.0000 0.1672 0.9411; 0.1662 0.4175 0.9477; 0.9962 0.5018 0.1906; 0.1633 0.7501 0.1900; 0.9981 0.6634 0.4445; 0.1426 0.9104 0.4346; 0.9998 0.4995 0.6940; 0.1629 0.7537 0.6940; 0.0008 0.6656 0.9406; 0.1648 0.9167 0.9482; 0.3303 0.0027 0.2013; 0.5015 0.2437 0.1947; 0.3307 0.1884 0.4356; 0.5234 0.4080 0.4457; 0.3301 0.9957 0.7079; 0.4997 0.2258 0.6860; 0.3327 0.1670 0.9467; 0.4971 0.4153 0.9615; 0.3332 0.5016 0.2087; 0.4819 0.7617 0.1817; 0.3332 0.6947 0.4381; 0.5230 0.9098 0.4354; 0.3143 0.5103 0.6959; 0.4999 0.7504 0.6999; 0.3306 0.6664 0.9448; 0.5007 0.9198 0.9453; 0.6701 0.9995 0.1902; 0.8360 0.2464 0.1926; 0.6713 0.1614 0.4413; 0.8345 0.4134 0.4425; 0.6693 0.9955 0.6935; 0.8324 0.2491 0.6927; 0.6672 0.1667 0.9426; 0.8352 0.4143 0.9424; 0.6708 0.4806 0.1890; 0.8538 0.7612 0.1864; 0.6689 0.6655 0.4590; 0.8346 0.9147 0.4430; 0.6864 0.5083 0.6938; 0.8371 0.7529 0.6970; 0.6681 0.6667 0.9511; 0.8345 0.9188 0.9415"}}, "run_times": ["one phase's search with PET-MAD, and its r²SCAN+rVV10 relaxations in our DFT code (96 atoms): 211 s on 4 vCPUs (AMD EPYC).", "one phase's search with PET-MAD, and its r²SCAN+rVV10 relaxations in our DFT code (96 atoms): 113 s on 8 vCPUs (AMD EPYC).", "one phase's r²SCAN+rVV10 relaxations in our DFT code as a clamped film, with starts and steps from PET-MAD (96 atoms): 113 s on 8 vCPUs (AMD EPYC).", "r²SCAN+rVV10 relaxations and responses to fields and strains, for 1 phase, in our DFT code (96 atoms): 704 s on 16 vCPUs (AMD EPYC).", "the phases relaxed again in r²SCAN, in our DFT code, with steps from PET-MAD (96 atoms): 162 s on 8 vCPUs (Intel Xeon).", "r²SCAN relaxations and responses to fields and strains, for 1 phase, in our DFT code (96 atoms): 777 s on 16 vCPUs (Intel Xeon Platinum 8488C).", "the phases relaxed again in PBEsol, in our DFT code, with steps from PET-MAD (96 atoms): 131 s on 8 vCPUs (Intel Xeon).", "PBEsol relaxations and responses to fields and strains, for 1 phase, in our DFT code (96 atoms): 545 s on 16 vCPUs (Intel Xeon 6975P-C).", "the phases relaxed again in LDA, in our DFT code, with steps from PET-MAD (96 atoms): 134 s on 8 vCPUs (Intel Xeon).", "LDA relaxations and responses to fields and strains, for 1 phase, in our DFT code (96 atoms): 962 s on 16 vCPUs (Intel Xeon).", "HSE06 single points in our DFT code, with a search for lower electronic states (96 atoms): 239 s on 16 vCPUs (Intel Xeon Platinum 8488C)."]}